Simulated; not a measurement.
{"formula": "Ba2LaSnSe5", "space_group": "Cmc2_1", "property": "orbital make-up of the electronic states", "method": {"name": "r²SCAN+rVV10, with Löwdin's projections of the states", "program": "our DFT code", "known_error": "In our tests on 61 crystals, our DFT code and VASP agreed within 0.05 eV on a centre and 1 point on a share nine times in ten, but another choice of orbitals often changes a share by 10 to 60% of itself, and typically moves a centre by 0.1 eV, or by 0.3 for an early metal's d and 0.7 for a metal's p."}, "notes": ["Our DFT code projects the states on free atoms' orbitals, made orthogonal by Löwdin's method, and our own script averages over energy, so counts and shares are approximate.", "A shell's centre is the mean energy of the middle 80% of its filled states, over all its element's atoms, and its marks are the means around their 10% and 90% points. Its count includes its share of the bonds, so a formally empty shell has one too.", "Densities of states are of both spins, and are converged to about 5%, except beside narrow peaks and in dips. Those at the Fermi level are averaged over about 0.1 eV, so beside a steep edge they take in its tail.", "The rest of the states lies in shells that aren't named, such as most elements' outer s, or in no orbital, as between the atoms. Most metals' empty p shells aren't projected on, so their neighbours' counts and shares take in part of that weight.", "The empty d shell of Ba is projected on for the shares, and not for the counts.", "The d shells of Ba and La are wide enough to take in part of the neighbours' states, so their weight in the filled states and at the Fermi level can be too high.", "The f shell of La is empty in the free atom, so its count is mixed in from other states, and its weight in the filled states and at the Fermi level depends much on the projection.", "These states are calculated without spin–orbit coupling, which would split Ba 5p, Se 4p and Sn 5p."], "structure": {"cell": {"a": 4.659, "b": 18.804, "c": 12.882}, "sites": [["Ba", "4a", 0, 0.1142, 0], ["Ba", "4a", 0, 0.1259, 0.3684], ["La", "4a", 0, 0.2117, 0.6665], ["Sn", "4a", 0, 0.4515, 0.2349], ["Se", "4a", 0, 0.0455, 0.6418], ["Se", "4a", 0, 0.2912, 0.0183], ["Se", "4a", 0, 0.317, 0.32], ["Se", "4a", 0, 0.3645, 0.6819], ["Se", "4a", 0, 0.496, 0.9186]], "relaxed_in": "r²SCAN+rVV10", "starting_structure": "a calculated one from the Alexandria database"}, "values": {"filled_shells": {"Ba 5p": {"electrons_per_atom": 6.0, "centre_eV": -13.86, "lower_mark_eV": -14.3, "upper_mark_eV": -12.9}, "La 5d": {"electrons_per_atom": 1.8, "centre_eV": null, "lower_mark_eV": null, "upper_mark_eV": -2.3}, "La 4f": {"electrons_per_atom": 0.2, "centre_eV": -2.38, "lower_mark_eV": -3.5, "upper_mark_eV": -1.8}, "Sn 5s": {"electrons_per_atom": 1.5, "centre_eV": -7.51, "lower_mark_eV": -13.2, "upper_mark_eV": -1.0}, "Sn 5p": {"electrons_per_atom": 2.0, "centre_eV": null, "lower_mark_eV": null, "upper_mark_eV": -2.2}, "Se 4p": {"electrons_per_atom": 4.9, "centre_eV": -3.05, "lower_mark_eV": -4.9, "upper_mark_eV": -2.0}}, "states_at_the_fermi_level_per_eV_per_atom": 0.064, "mean_states_per_eV_per_atom_in_ranges_from_the_fermi_level": {"−1.5 to 0 eV": 0.073, "−0.3 to 0 eV": 0.06, "0 to 0.3 eV": 0.077, "0 to 1.5 eV": 0.19}, "shares_at_the_fermi_level_percent": {"Se 4p": 46, "Sn 5s": 30, "Sn 5p": 8, "La 5d": 4, "Ba 5d": 4, "La 4f": 1, "the rest": 7}, "states_at_the_fermi_level_per_eV_per_atom_of_its_element": {"Ba 5d": 0.011, "La 5d": 0.025, "La 4f": 0.003, "Sn 5s": 0.18, "Sn 5p": 0.048, "Se 4p": 0.053}}, "ground_state": {"method": "r²SCAN+rVV10", "program": "our DFT code", "energy_above_hull_meV_per_atom": 41, "magnetic_order": "none"}, "notes_on_the_results": {"notes": ["Part of La 5d lies far down, among the s bands, which pull its lower mark down to −12.4 eV, and can pull its centre too, which comes out at −4.09 eV, so neither is given as a value.", "Part of Sn 5p lies far down, among the s bands, which pull its lower mark down to −13.9 eV, and can pull its centre too, which comes out at −5.73 eV, so neither is given as a value.", "Energies are from the Fermi level, and states are counted down to −12 eV, or −17 for Ba 5p, La 5d, Sn 5s, Sn 5p and Se 4p. A shell may have gaps between its marks, so its centre is a mean and needn't be a level. Weight in a distant band can pull a mark far out, and the centre too.", "Within 1.5 eV of the Fermi level the density of states, per eV and atom and averaged over about 0.1 eV, is highest (0.80) at the upper end of that range. Within 1.5 eV of the Fermi level it is lowest (0.030) at the lower end of that range."]}, "run_times": {"this_property": ["Our DFT code, r²SCAN+rVV10 single point with density of states, 2 runs (18 atoms, 192 k-points, 1,125-point k-mesh for the density of states): 4.5 to 4.7 min each on 16 vCPUs (AMD EPYC).", "Of these, the runs added for the analysis of the shells (methods run: r²SCAN+rVV10) used 76 vCPU-minutes.", "Of these, the runs added for the analysis of the Fermi level (methods run: r²SCAN+rVV10) used 71 vCPU-minutes.", "A calculation may also rest on runs that weren't added for it."]}}